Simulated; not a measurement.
{"formula": "C22H23ClN2O3", "space_group": "P1", "property": "orbital make-up of the electronic states", "method": {"name": "r²SCAN+rVV10, with Löwdin's projections of the states", "program": "our DFT code", "known_error": "In our tests on 61 crystals, our DFT code and VASP agreed within 0.05 eV on a centre and 1 point on a share nine times in ten, but another choice of orbitals often changes a share by 10 to 60% of itself, and typically moves a centre by 0.1 eV, or by 0.3 for an early metal's d and 0.7 for a metal's p."}, "notes": ["Our DFT code projects the states on free atoms' orbitals, made orthogonal by Löwdin's method, and our own script averages over energy, so counts and shares are approximate.", "A shell's centre is the mean energy of the middle 80% of its filled states, over all its element's atoms, and its marks are the means around their 10% and 90% points. Its count includes its share of the bonds, so a formally empty shell has one too.", "What a shell has below the lowest energy that is counted, as in the 2s bands of N, O and F, is left out, so its count can be short.", "Energies are from the valence-band top, and states are counted down to −12 eV. A shell may have gaps between its marks, so its centre is a mean and needn't be a level. Weight in a distant band can pull a mark far out, and the centre too.", "The shares of the highest filled and the lowest empty state are means over any states that are degenerate with them. Those within 0.3 eV can differ, since a flatter band nearby can outweigh that state.", "The rest of the states lies in shells that aren't named, such as most elements' outer s, or in no orbital, as between the atoms.", "The remaining notes are on the crystal's structure and ground state.", "In a crystal of molecules, the gap in r²SCAN+rVV10 was typically 35 to 45% narrower than by G₀W₀ in our tests."], "values": {"filled_shells": {"C 2p": {"electrons_per_atom": 2.7, "centre_eV": -5.51, "lower_mark_eV": -9.5, "upper_mark_eV": -2.0}, "H 1s": {"electrons_per_atom": 0.7, "centre_eV": -5.65, "lower_mark_eV": -9.8, "upper_mark_eV": -2.7}, "O 2p": {"electrons_per_atom": 4.2, "centre_eV": -4.84, "lower_mark_eV": -8.7, "upper_mark_eV": -1.3}, "N 2p": {"electrons_per_atom": 3.4, "centre_eV": -4.08, "lower_mark_eV": -7.4, "upper_mark_eV": -0.2}, "Cl 3p": {"electrons_per_atom": 5.0, "centre_eV": -3.47, "lower_mark_eV": -7.0, "upper_mark_eV": -2.4}}, "shares_within_0.3_eV_of_the_valence_band_top_percent": {"C 2p": 39, "N 2p": 30, "O 2p": 16, "H 1s": 10, "the rest": 5}, "shares_within_0.3_eV_of_the_conduction_band_bottom_percent": {"C 2p": 36, "Cl 3p": 24, "N 2p": 20, "H 1s": 3, "O 2p": 1, "the rest": 15}, "shares_of_the_highest_filled_state_percent": {"C 2p": 63, "O 2p": 30, "H 1s": 4, "N 2p": 1, "the rest": 2}, "shares_of_the_lowest_empty_state_percent": {"C 2p": 38, "Cl 3p": 23, "N 2p": 20, "H 1s": 4, "O 2p": 1, "the rest": 15}}, "structure": {"cell": {"a": 6.562, "b": 7.832, "c": 9.121, "alpha": 95.09, "beta": 106.12, "gamma": 93.61}, "sites": [["C", "1a", 0, 0, 0], ["C", "1a", 0.0177, 0.5258, 0.1337], ["C", "1a", 0.1408, 0.2016, 0.2925], ["C", "1a", 0.2012, 0.2691, 0.1536], ["C", "1a", 0.2078, 0.0992, 0.0465], ["C", "1a", 0.2308, 0.9192, 0.4048], ["C", "1a", 0.2588, 0.6804, 0.8206], ["C", "1a", 0.2912, 0.3387, 0.5337], ["C", "1a", 0.3174, 0.0951, 0.3751], ["C", "1a", 0.3488, 0.4597, 0.6627], ["C", "1a", 0.3879, 0.9903, 0.1283], ["C", "1a", 0.4243, 0.3553, 0.2036], ["C", "1a", 0.4187, 0.2096, 0.5196], ["C", "1a", 0.4071, 0.8118, 0.4807], ["C", "1a", 0.4924, 0.0789, 0.292], ["C", "1a", 0.5542, 0.4557, 0.762], ["C", "1a", 0.5727, 0.2582, 0.2741], ["C", "1a", 0.6259, 0.2088, 0.6094], ["C", "1a", 0.664, 0.9819, 0.3945], ["C", "1a", 0.6931, 0.3375, 0.7333], ["C", "1a", 0.7322, 0.6964, 0.4713], ["C", "1a", 0.7676, 0.0883, 0.5551], ["H", "1a", -0.0155, 0.129, 0.2498], ["H", "1a", 0.1211, 0.7523, 0.8167], ["H", "1a", 0.1691, 0.5914, 0.2058], ["H", "1a", 0.1277, 0.9391, 0.4794], ["H", "1a", 0.1316, 0.8504, 0.2961], ["H", "1a", 0.2865, 0.6026, 0.9173], ["H", "1a", 0.3232, 0.8595, 0.1316], ["H", "1a", 0.3995, 0.7695, 0.8337], ["H", "1a", 0.3409, 0.6799, 0.4772], ["H", "1a", 0.4564, 0.4861, 0.1805], ["H", "1a", 0.474, 0.861, 0.6034], ["H", "1a", 0.5043, 0.9828, 0.0634], ["H", "1a", 0.6092, 0.5511, 0.8612], ["H", "1a", 0.6565, 0.5672, 0.4662], ["H", "1a", 0.7405, 0.303, 0.3178], ["H", "1a", 0.7894, 0.9634, 0.3383], ["H", "1a", 0.8258, -0.0013, 0.6395], ["H", "1a", 0.8541, 0.3467, 0.8088], ["H", "1a", 0.8526, 0.6897, 0.4095], ["H", "1a", 0.8139, 0.7385, 0.5932], ["H", "1a", 0.9102, 0.1657, 0.5507], ["H", "1a", 0.9082, 0.5136, 0.204], ["H", "1a", 0.9511, 0.6013, 0.0399], ["O", "1a", 0.0467, 0.3622, 0.0648], ["O", "1a", 0.1193, 0.338, 0.4059], ["O", "1a", 0.2058, 0.5724, 0.6793], ["N", "1a", 0.5719, 0.808, 0.4017], ["N", "1a", 0.8381, 0.9176, 0.9664], ["Cl", "1a", 0.2531, 0.1617, 0.8711]], "relaxed_in": "r²SCAN+rVV10", "starting_structure": "a measured one from the Crystallography Open Database"}, "ground_state": {"method": "r²SCAN+rVV10", "program": "our DFT code", "energy_above_hull_meV_per_atom": 267, "magnetic_order": "none"}, "notes_on_the_results": {"notes": ["The remaining notes are on the crystal's structure and ground state.", "Its volume ends 7% smaller than in the measured structure from which it began. The calculation leaves out thermal and zero-point expansion."]}, "run_times": {"this_property": ["Our DFT code, r²SCAN+rVV10 single point with density of states (51 atoms, 48 k-points, 441-point k-mesh for the density of states): 2.9 min on 16 vCPUs (AMD EPYC)."]}}